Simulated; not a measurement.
{"formula": "Hf3Nb3Sn2", "space_group": "R32", "property": "relaxed structure and formation energy", "method": {"name": "r²SCAN", "program": "dft", "known_error": "On alloys and other crystals with few anions or none in our tests, it missed measured formation enthalpies by 0.05 eV per atom and volumes by 1.5% on average. Its competing phases and elements may have used any of our builds. Put on one zero, their energies agreed within 0.13 meV per atom in nine of ten, but about one magnetic run in fifty ended in another state."}, "notes": ["A learned potential took the relaxation's first steps, and DFT finished it. No distortion of lower symmetry was looked for, except any that an order of spins or orbitals brings, so the crystal may be unstable against one.", "The values with spin–orbit coupling rest on a further run, with no atom moved. All the others leave it out.", "The hull is built from a list of measured and predicted phases of these elements, in the same method. Most of those were relaxed by a learned potential and then loosely by DFT, which in a few left the potential's cell as it was.", "In our tests the cohesive energies of 22 transition metals missed by 0.4 eV per atom on average, and a compound carries its elements' errors in proportion.", "The states at the Fermi level are averaged over about 0.1 eV.", "The formation energy is relative to hcp Hf, bcc Nb and grey Sn.", "Our list of phases has no other structure of this formula, so none was compared.", "r²SCAN puts grey tin, the reference for Sn, about 0.1 eV per atom too far below white tin, the metal (against the real difference in Mehl et al., arXiv:2010.07168). So a metal's formation energy can be about 0.1 eV too high for each Sn atom, as our fit to measured intermetallics also finds, with a wide scatter. That changes its energy above the hull only where elemental Sn is a competing phase."], "caution": "Some of these results are doubtful; see the notes after them.", "structure": {"cell": {"a": 7.662, "c": 9.48}, "sites": [["Hf", "9d", 0.7455, 0, 0], ["Nb", "9e", 0.2438, 0, 0.5], ["Sn", "6c", 0, 0, 0.2508]], "relaxed_in": "r²SCAN", "before_relaxation": {"source": "a calculated one, made by putting other elements into a structure from the Materials Project or the Crystallography Open Database and relaxing it with the learned potential PET-OMat", "space_group": "R32", "cell": {"a": 7.767, "c": 9.337}, "sites": [["Hf", "9d", 0.7451, 0, 0], ["Nb", "9e", 0.2552, 0, 0.5], ["Sn", "6c", 0, 0, 0.2557]]}}, "values": {"formation_energy_eV_per_atom": -0.212, "energy_above_hull_meV_per_atom": 71, "cohesive_energy_eV_per_atom": 5.82, "band_gap_eV": 0.0, "states_at_fermi_level_per_eV_per_atom": 1.26, "unenhanced_sommerfeld_coefficient_mJ_per_K2_per_mol_of_atoms": 2.97, "density_g_per_cm3": 10.87, "volume_Å3_per_atom": 20.08, "magnetic_order": "none", "kind_of_order_is_decided_in_this_method": false, "list_of_orders": [{"order": "parallel spins", "energy_meV_per_magnetic_atom": -1.7}, {"order": "no moments", "energy_meV_per_magnetic_atom": 0}], "formation_energy_with_spin_orbit_eV_per_atom": -0.214, "band_gap_with_spin_orbit_eV": 0.0, "states_at_fermi_level_with_spin_orbit_per_eV_per_atom": 1.27, "dimensions_of_bonding": 3, "is_polar": false, "nearest_neighbours_Å": {"Hf–Nb": 2.72, "Hf–Sn": 3.01}, "neighbours": {"Hf": "6 Nb (2 at 2.72, 2 at 3.28 and 2 at 3.38 Å), 4 Sn (2 at 3.01 and 2 at 3.07 Å) and 4 Hf (2 at 3.33 and 2 at 3.38 Å)", "Nb": "6 Hf (2 at 2.72, 2 at 3.28 and 2 at 3.38 Å), 4 Sn (2 at 3.01 and 2 at 3.06 Å) and 4 Nb (2 at 3.24 and 2 at 3.38 Å)", "Sn": "6 Hf (3 at 3.01 and 3 at 3.07 Å) and 6 Nb (3 at 3.01 and 3 at 3.06 Å) [icosahedron]"}, "lowest_mixture_of_other_formulas": [{"formula": "Hf5Sn3", "space_group": "P6_3/mcm", "share_of_atoms": 0.6, "formation_energy_eV_per_atom": -0.433, "structure_is_from": "the Materials Project"}, {"formula": "Nb", "share_of_atoms": 0.3}, {"formula": "Nb3Sn", "space_group": "Pm-3n", "share_of_atoms": 0.1, "formation_energy_eV_per_atom": -0.226, "structure_is_from": "the Materials Project"}], "energy_above_that_mixture_meV_per_atom": 71}, "notes_on_the_results": {"notes": ["The relaxed crystal is itself among the listed phases, one built by analogy with a form of Ti₃Nb₃Sn₂.", "The magnetic order is undecided, since the lowest states are too close to rank with confidence. One of them has a net moment of 0.9 μB per formula unit, and the values are for another.", "This is the lowest state found from eight collinear starts. The list's distances and energies, per Hf, are from rougher runs with fewer k-points, on the structure relaxed from parallel spins. With the full k-points, and relaxed only where that promised a gain, this state lies 0.4 meV per Hf below parallel spins."]}, "run_times": {"relaxation_and_ground_state": ["The learned potential PET-MAD, first guess at the structure, which DFT may not use (8 atoms): 8 s on 4 vCPUs (AMD EPYC).", "r²SCAN single point, 12 runs: from 9 s (8 atoms, 256 k-points, light settings) to 11 min (16 atoms, 128 k-points, spin-polarised, light settings) on 4 vCPUs, summing to 21 min.", "r²SCAN single point, 5 runs (spin-polarised, light settings): from 15 s to 66 s (both of those: 16 atoms, 128 k-points) on 16 vCPUs, summing to 3.0 min.", "r²SCAN single point (8 atoms, 256 k-points, spin-polarised, light settings): 4 s on one H100 GPU.", "r²SCAN relaxation (8 atoms, 256 k-points, 7 steps): 4 s on one H100 GPU.", "r²SCAN single point with band energies (8 atoms, 250 k-points, bands at 155 k-points): 1.9 min on 4 vCPUs (Intel Xeon).", "r²SCAN single point with density of states (8 atoms, 108 k-points, 864-point k-mesh for the density of states): 12 s on 4 vCPUs (Intel Xeon 6975P-C).", "r²SCAN+SOC single point with density of states (8 atoms, 108 k-points, 864-point k-mesh for the density of states): 33 s on 16 vCPUs (AMD EPYC).", "Together these used 2.5 vCPU-hours and 8 s of an H100."]}}